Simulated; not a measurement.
{"formula": "Ca3Rh2As4", "space_group": "C2/m", "property": "Bader charges", "method": {"name": "r²SCAN, with Bader's analysis of the density", "program": "our DFT code", "known_error": "In our tests on over 100 crystals, our DFT code's and VASP's mean charges of an element differed by 0.01 e in the median, and by about 0.3 e at most, in perchlorates, where our DFT code's match a calculation with all the electrons."}, "notes": ["Sites are numbered by element in the order of the structure's list, and are given only where an element's atoms differ by 0.05 e or more.", "A Bader charge is not an oxidation state: in a salt it's usually smaller, and in an alloy it also counts how the atoms share the space.", "Our own script averages the atoms' charges, and gives any maximum of the density on a bond between two like atoms of a non-metal or metalloid to those atoms.", "Electrons between the atoms, as in an electride, count as an atom's unless the density has a maximum there."], "structure": {"cell": {"a": 11.179, "b": 4.263, "c": 8.431, "beta": 111.18}, "sites": [["Ca", "2a", 0, 0, 0], ["Ca", "4i", 0.3794, 0, 0.2945], ["Rh", "4i", 0.3051, 0, 0.623], ["As", "4i", 0.0952, 0, 0.3895], ["As", "4i", 0.2949, 0, 0.9113]], "relaxed_in": "r²SCAN", "starting_structure": "a calculated one from the Alexandria database"}, "values": {"mean_charges_e": {"Ca": 1.41, "Rh": -0.49, "As": -0.81}, "charges_of_unlike_sites_e": {"As1": -0.64, "As2": -0.98}, "mean_basin_volumes_Å3": {"Ca": 13.8, "Rh": 20.0, "As": 26.5}}, "ground_state": {"method": "r²SCAN", "program": "our DFT code", "energy_above_hull_meV_per_atom": 87, "magnetic_order": "none"}, "run_times": {"this_property": ["Our DFT code, r²SCAN single point with Bader charges (9 atoms, 480 k-points): 13 s on 16 vCPUs (AMD EPYC)."]}}